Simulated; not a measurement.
{"formula": "MnZrSe3", "space_group": "C2/m", "property": "effective masses", "method": {"name": "r²SCAN without spin–orbit coupling or phonons, as the bare bands' conductivity masses, averaged over each edge's carriers at 300 K", "program": "The DFT code and BoltzTraP2 26.3.1", "known_error": "We have no test on magnets, whose masses depend strongly on the functional."}, "notes": ["A carrier's mass is the harmonic mean over directions.", "The distance to the next band is the least at one k-point, among the states within 0.1 eV of the edge.", "The masses are averaged over magnetic domains.", "The moments are held in their order, which a real crystal may have lost at 300 K. Another order, even of nearly the same energy, can halve or double a heavy mass.", "The remaining notes are on the crystal's structure and ground state.", "r²SCAN can choose the wrong magnetic order, or give one to a crystal that really has none."], "caution": "Some of these results are doubtful; see the notes after them.", "structure": {"cell": {"a": 6.604, "b": 11.887, "c": 6.619, "beta": 109.81}, "sites": [["Mn", "4g", 0, 0.1636, 0], ["Zr", "4h", 0, 0.3391, 0.5], ["Se", "4i", 0.2522, 0, 0.2524], ["Se", "8j", 0.2459, 0.3201, 0.2496]], "relaxed_in": "r²SCAN", "starting_structure": "a calculated one from the Alexandria database"}, "values": {"electron_mass_mₑ": 0.59, "electron_masses_by_direction_mₑ": {"at 3° from [101]": 0.32, "along b": 0.71, "at 3° from [10−1]": 1.7}, "electron_density_of_states_mass_mₑ": 0.7, "effective_density_of_conduction_states_at_300_K_per_cm3": 1.5e+19, "distance_to_the_next_conduction_band_of_its_spin_eV": 0.4, "hole_mass_mₑ": 0.75, "hole_masses_by_direction_mₑ": {"at 12° from [101]": 0.46, "along b": 1.1, "at 12° from [10−1]": 1.1}, "hole_density_of_states_mass_mₑ": 0.8, "effective_density_of_valence_states_at_300_K_per_cm3": 1.8e+19, "distance_to_the_next_valence_band_of_its_spin_eV": 0.45}, "ground_state": {"method": "r²SCAN", "program": "dft", "energy_above_hull_meV_per_atom": 85, "magnetic_order": "antiferromagnetic"}, "notes_on_the_results": {"notes": ["The gap of these bands, 0.55 eV, is well under HSE06's, 1.07, so their edges may be other states than the real ones, or have other shapes.", "The real crystal may be a metal, without these band edges.", "The magnetic cell is twice as large as the crystal's primitive cell. That folds the bands, so the next band can be the same one, brought from another wavevector.", "The remaining notes are on the crystal's structure and ground state.", "Without a U, the gap in r²SCAN of a compound with moments on an open d shell can be several times too narrow."]}, "run_times": {"this_property": ["r²SCAN single point with band energies, 5 runs (20 atoms, 96 k-points, spin-polarised): from 57 s (bands at 64 k-points) to 3.2 min (bands at 320 k-points) on 16 vCPUs (AMD EPYC), summing to 12 min.", "BoltzTraP2, band interpolation and Boltzmann transport (20 atoms, 10 bands, 592 irreducible k-points): 8 s on 4 vCPUs (AMD EPYC).", "Together these used 3.1 vCPU-hours."]}}